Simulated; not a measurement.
{"formula": "Fe2Ni2Pd2Pt", "space_group": "C2/m", "property": "relaxed structure and formation energy", "method": {"name": "r²SCAN", "program": "dft", "known_error": "On magnetic metals in our tests, it missed measured formation enthalpies by 0.08 eV per atom and volumes by 2% on average. Its competing phases and elements may have used any of our builds. Put on one zero, their energies agreed within 0.13 meV per atom in nine of ten, but about one magnetic run in fifty ended in another state."}, "notes": ["A learned potential took the relaxation's first steps, and DFT finished it. No distortion of lower symmetry was looked for, except any that an order of spins or orbitals brings, so the crystal may be unstable against one.", "The values with spin–orbit coupling rest on a further run, with no atom moved and the spins started along c. All the others leave it out.", "The hull is built from a list of measured and predicted phases of these elements, in the same method. Most of those were relaxed by a learned potential and then loosely by DFT, which in a few left the potential's cell as it was.", "In our tests the cohesive energies of 22 transition metals missed by 0.4 eV per atom on average, and a compound carries its elements' errors in proportion.", "The states at the Fermi level are averaged over about 0.1 eV.", "Our list of phases has no other structure of this formula, so none was compared.", "r²SCAN puts the magnetic metals Cr, Fe and Co too low in energy beside many of their compounds, so one that has been made can seem unstable, most of all where that element is among its competing phases. In our tests, the formation energies of CoSb, Co₂P, Zr₂Co, HfCo₂, FeGe, FeSi and Cr₃Si lay about 0.1 to 0.2 eV per atom above measured ones, but those of Pt's alloys with Cr or Fe (CrPt₃, FePt, FePt₃ and Fe₃Pt) lay about as far below.", "r²SCAN can give a metal moments that are too large, or that the real one lacks, and can choose the wrong order."], "values": {"formation_energy_eV_per_atom": -0.128, "energy_above_hull_meV_per_atom": 79, "cohesive_energy_eV_per_atom": 4.77, "band_gap_eV": 0.0, "states_at_fermi_level_per_eV_per_atom": 0.71, "unenhanced_sommerfeld_coefficient_mJ_per_K2_per_mol_of_atoms": 1.67, "density_g_per_cm3": 11.53, "volume_Å3_per_atom": 13.1, "magnetic_order": "ferromagnetic", "kind_of_order_is_decided_in_this_method": true, "net_moment_μB_per_formula_unit": 8.93, "formation_energy_with_spin_orbit_eV_per_atom": -0.124, "band_gap_with_spin_orbit_eV": 0.0, "states_at_fermi_level_with_spin_orbit_per_eV_per_atom": 0.71, "dimensions_of_bonding": 3, "is_polar": false, "nearest_neighbours_Å": {"Fe–Ni": 2.45, "Ni–Pd": 2.58, "Fe–Pt": 2.64}, "neighbours": {"Fe": "3 Ni (1 at 2.45 and 2 at 2.60 Å), 4 Pd (2 at 2.58, 1 at 2.60 and 1 at 2.70 Å), 3 Pt (2 at 2.64 and 1 at 2.74 Å) and 2 Fe at 2.91 Å [cuboctahedron]", "Ni": "3 Fe (1 at 2.45 and 2 at 2.60 Å), 5 Pd (1 at 2.58, 2 at 2.65 and 2 at 2.70 Å), 3 Ni (2 at 2.60 and 1 at 2.62 Å) and 1 Pt at 2.65 Å [cuboctahedron]", "Pd": "5 Ni (1 at 2.58, 2 at 2.65 and 2 at 2.70 Å), 4 Fe (2 at 2.58, 1 at 2.60 and 1 at 2.70 Å), 1 Pd at 2.69 Å and 2 Pt at 2.70 Å [cuboctahedron]", "Pt": "6 Fe (4 at 2.64 and 2 at 2.74 Å), 2 Ni at 2.65 Å and 4 Pd at 2.70 Å [cuboctahedron]"}, "shortest_distances_of_other_pairs_Å": {"Pt–Pt": 3.81}, "lowest_mixture_of_other_formulas": [{"formula": "FeNi2Pt", "space_group": "P4/mmm", "share_of_atoms": 0.571, "formation_energy_eV_per_atom": -0.242, "structure_is_from": "Alexandria"}, {"formula": "FePd2", "space_group": "I4/mmm", "share_of_atoms": 0.429, "formation_energy_eV_per_atom": -0.161, "structure_is_from": "Alexandria"}], "energy_above_that_mixture_meV_per_atom": 79}, "structure": {"cell": {"a": 8.225, "b": 3.81, "c": 5.947, "beta": 100.15}, "sites": [["Fe", "4i", 0.2904, 0, 0.8327], ["Ni", "4i", 0.1446, 0, 0.4357], ["Pd", "4i", 0.4189, 0, 0.283], ["Pt", "2a", 0, 0, 0]], "relaxed_in": "r²SCAN", "before_relaxation": {"source": "a calculated one from the Alexandria database", "space_group": "C2/m", "cell": {"a": 8.339, "b": 3.816, "c": 5.983, "beta": 99.72}, "sites": [["Fe", "4i", 0.2897, 0, 0.8352], ["Ni", "4i", 0.1447, 0, 0.432], ["Pd", "4i", 0.4191, 0, 0.2839], ["Pt", "2a", 0, 0, 0]]}}, "notes_on_the_results": {"notes": ["The formation energy is relative to ferromagnetic bcc Fe, ferromagnetic fcc Ni, fcc Pd (ferromagnetic in r²SCAN, unlike the real metal; the moments lower that metal by about 10 meV per Pd atom) and fcc Pt."]}, "run_times": {"relaxation_and_ground_state": ["The learned potential PET-OMat, first guess at the structure, which DFT may not use (7 atoms): 9 s on 4 vCPUs (AMD EPYC).", "r²SCAN single point, 2 runs (7 atoms): 15 s (480 k-points, light settings) and 16 s (108 k-points, spin-polarised) on 4 vCPUs (AMD EPYC).", "r²SCAN single point, 20 runs (spin-polarised): from 8 s (7 atoms, 480 k-points, light settings) to 36 s (14 atoms, 540 k-points) on 16 vCPUs, summing to 6.7 min.", "r²SCAN relaxation, 4 runs (spin-polarised): from 23 s (7 atoms, 480 k-points, 5 steps) to 68 s (14 atoms, 240 k-points, 6 steps) on 16 vCPUs (AMD EPYC), summing to 2.5 min.", "r²SCAN single point with band energies, 2 runs (7 atoms, 980 k-points, bands at 321 k-points, spin-polarised): 28 to 36 s each on 16 vCPUs (AMD EPYC).", "r²SCAN single point with density of states (7 atoms, 240 k-points, 1,920-point k-mesh for the density of states, spin-polarised): 16 s on 16 vCPUs (AMD EPYC).", "r²SCAN+SOC single point with density of states (7 atoms, 240 k-points, 1,920-point k-mesh for the density of states): 62 s on 16 vCPUs (AMD EPYC).", "Together these used 3.1 vCPU-hours."]}}